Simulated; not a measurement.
{"formula": "La4Cu2In5", "space_group": "P2/m", "property": "orbital make-up of the electronic states", "method": {"name": "r²SCAN, with Löwdin's projections of the states", "program": "our DFT code", "known_error": "In our tests on 61 crystals, our DFT code and VASP agreed within 0.05 eV on a centre and 1 point on a share nine times in ten, but another choice of orbitals often changes a share by 10 to 60% of itself, and typically moves a centre by 0.1 eV, or by 0.3 for an early metal's d and 0.7 for a metal's p."}, "notes": ["Our DFT code projects the states on free atoms' orbitals, made orthogonal by Löwdin's method, and our own script averages over energy, so counts and shares are approximate.", "A shell's centre is the mean energy of the middle 80% of its filled states, over all its element's atoms, and its marks are the means around their 10% and 90% points. Its count includes its share of the bonds, so a formally empty shell has one too.", "Energies are from the Fermi level, and states are counted down to −12 eV, or −17 for La 5d, In 5s and In 5p. A shell may have gaps between its marks, so its centre is a mean and needn't be a level. Weight in a distant band can pull a mark far out, and the centre too.", "Densities of states are of both spins, and are converged to about 5%, except beside narrow peaks and in dips. Those at the Fermi level are averaged over about 0.1 eV, so beside a steep edge they take in its tail.", "The rest of the states lies in shells that aren't named, such as most elements' outer s, or in no orbital, as between the atoms. Most metals' empty p shells aren't projected on, so their neighbours' counts and shares take in part of that weight.", "The d shell of La is wide enough to take in part of the neighbours' states, so its weight in the filled states and at the Fermi level can be too high.", "The f shell of La is empty in the free atom, so its count is mixed in from other states, and its weight in the filled states and at the Fermi level depends much on the projection.", "These states are calculated without spin–orbit coupling, which would split In 5p."], "structure": {"cell": {"a": 7.845, "b": 3.815, "c": 10.02, "beta": 94.28}, "sites": [["La", "2m", 0.2573, 0, 0.5553], ["La", "2m", 0.3308, 0, 0.133], ["Cu", "2n", 0.441, 0.5, 0.3734], ["In", "1b", 0, 0.5, 0], ["In", "2n", 0.0557, 0.5, 0.3062], ["In", "2n", 0.3109, 0.5, 0.838]], "relaxed_in": "r²SCAN", "starting_structure": "a calculated one from the Alexandria database"}, "values": {"filled_shells": {"La 5d": {"electrons_per_atom": 2.2, "centre_eV": -1.92, "lower_mark_eV": -5.1, "upper_mark_eV": -0.2}, "La 4f": {"electrons_per_atom": 0.2, "centre_eV": -1.24, "lower_mark_eV": -3.7, "upper_mark_eV": -0.1}, "Cu 3d": {"electrons_per_atom": 9.7, "centre_eV": -3.2, "lower_mark_eV": -3.6, "upper_mark_eV": -2.8}, "In 5s": {"electrons_per_atom": 1.2, "centre_eV": -5.31, "lower_mark_eV": -7.2, "upper_mark_eV": -2.5}, "In 5p": {"electrons_per_atom": 2.0, "centre_eV": -1.92, "lower_mark_eV": -5.5, "upper_mark_eV": -0.3}}, "states_at_the_fermi_level_per_eV_per_atom": 0.82, "mean_states_per_eV_per_atom_in_ranges_from_the_fermi_level": {"−1.5 to 0 eV": 0.68, "−0.3 to 0 eV": 0.81, "0 to 0.3 eV": 0.85, "0 to 1.5 eV": 0.71}, "shares_at_the_fermi_level_percent": {"La 5d": 52, "In 5p": 30, "La 4f": 5, "In 5s": 2, "Cu 3d": 2, "the rest": 9}, "states_at_the_fermi_level_per_eV_per_atom_of_its_element": {"La 5d": 1.16, "La 4f": 0.12, "Cu 3d": 0.081, "In 5s": 0.04, "In 5p": 0.53}}, "ground_state": {"method": "r²SCAN", "program": "our DFT code", "energy_above_hull_meV_per_atom": 108, "magnetic_order": "none"}, "notes_on_the_results": {"notes": ["Within 1.5 eV of the Fermi level the density of states, per eV and atom and averaged over about 0.1 eV, is highest (1.27) at the upper end of that range. Within 1.5 eV of the Fermi level it is lowest (0.42) at +1.05 eV."]}, "run_times": {"this_property": ["Our DFT code, r²SCAN single point with density of states (11 atoms, 180 k-points, 1,071-point k-mesh for the density of states): 63 s on 16 vCPUs (Intel Xeon)."]}}